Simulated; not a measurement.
{"material": "amorphous SiO₂/largely crystalline HfO₂ with an oxide layer of 75% Mg and 25% Zr", "family": "dipole layers between amorphous silica and largely crystalline hafnia", "design": {"dopant": "Zr", "codopant": "Mg", "share": 75}, "added_cations_1e14_per_cm2": {"Mg": 5.44, "Zr": 1.81}, "method": "Learned potentials made this structure. NEP89 quenched the two films, and PET-MAD relaxed them, and then, with every mass set to 25 u, melted the middle of the stack at 5000 K, held it at 3200 K for 4.5 ps, cooled it to 1400 K in 9 ps and then to 100 K, and relaxed it. r²SCAN at 500 eV (PAW, Γ point, dipole correction) then relaxed it for up to 12 steps, towards 0.12 eV/Å. Atoms tagged 0 stayed where the potentials put them, and those tagged 2 moved as one body. The undoped stacks' and crystalline oxides' values were calculated beforehand in the DFT code, with the same PAW files. A threshold shift is the vacuum step of a blank, which is the same stack with a layer of HfO₂, less this stack's.", "check_against_measurements": "This method missed its check: for six elements, differences between mean shifts were 0.32 V off, where 0.25 was allowed and predicting no change gives 0.44. That supports a large change's direction, and not its size. The other quantities are unchecked. No measured shift was compared for Zr.", "limits": "There is no silicon channel, gate metal or fixed charge, and the layer was put at the interface by hand. The potentials have no explicit long-range electrostatics. PET-MAD's energies favour large dipoles more than r²SCAN's do, so it probably exaggerates differences between layers. The slab's free faces can set its gap. The melt's height is fixed by an assumed volume for each oxide, which the added thickness mostly repeats.", "note": "This is one small glass. Its step scatters from glass to glass by 0.6 to 1.2 V, depending on the layer, so only the mean of many is a prediction. A state's shares are as the DFT code divides it among the atoms, and another division would give other shares.", "zero_of_the_shifts": "The blank only adds HfO₂ to HfO₂, which should shift nothing, yet its vacuum step lies 0.26 ± 0.05 V from that of the stack with no layer, for an unknown cause. So the zero of these shifts is unsure by about that much, and those from the blank were mostly more negative than the measured ones. This layer's mean shift is negative from the blank and positive from the stack with no layer, so the calculation doesn't show which way it moves a threshold.", "threshold_shift_of_all_cells_V": {"mean": -0.155, "standard_error": 0.074, "cells": 128, "mean_from_the_stack_with_no_layer": 0.11}, "r2SCAN": {"vacuum_step_hafnia_less_silica_eV": -1.385, "slab_gap_eV": 4.185, "highest_filled_state_shares": {"O": 0.95, "Si": 0.04, "Hf": 0.0, "Mg": 0.02, "Zr": 0.0}, "lowest_empty_state_shares": {"O": 0.34, "Si": 0.01, "Hf": 0.2, "Mg": 0.01, "Zr": 0.44}, "threshold_shift_V": -0.032, "largest_force_left_eV_per_angstrom": 0.051, "dopants": {"Mg": {"effective_coordination_number": 4.32, "oxygen_bond_angstrom": 2.05, "share_of_its_oxygens_on_Si": 0.65, "share_of_its_oxygens_on_Hf": 0.45}, "Zr": {"effective_coordination_number": 5.08, "oxygen_bond_angstrom": 2.067, "share_of_its_oxygens_on_Si": 0.4, "share_of_its_oxygens_on_Hf": 0.5}}, "Si_O_Si_bridges": 40, "oxygens_on_one_Si": 17, "O_O_bonds": 0}, "structure_from_the_learned_potentials": {"cell_angstrom": [10.5, 10.5, 28.0], "elements": "O O O O O O Si O O O O O Si Si O O Si O O Si O O Si Si O O O Si O Si Si O O O O O Si O O O Si O O Si Si Si O Si Si Si Si Si O O Si Si O O O O O Si O O Si O O O O O O O Hf O Hf Hf O Hf Hf Hf O Hf O O O O O O O Hf Hf O Hf Hf O O O O Hf O O O Hf O O O O Hf O O O O O Hf O O O Hf Hf Hf O Hf O O O Hf Hf O O O O O O O O O O Hf Hf O O O Hf O Mg Mg Mg O O Mg Zr O O Mg O Zr O O O O O Mg", "tags": "110111010000111101000011111101010110011010100010111110011111100110000001211121212222122121212111212211212112111221112111122221221122122221211122111111111111111111", "positions_angstrom": [[7.721, 7.408, 13.414], [3.603, 9.658, 13.085], [5.738, 10.232, 6.15], [9.77, 4.406, 13.051], [0.601, 6.329, 14.216], [6.617, 2.879, 11.393], [6.43, 6.566, 7.378], [9.936, 7.246, 11.602], [1.25, 0.537, 7.263], [0.655, 1.933, 5.143], [3.642, 8.702, 6.588], [6.142, 5.999, 8.9], [7.235, 1.339, 15.375], [5.255, 7.054, 9.905], [10.042, 1.378, 8.969], [6.121, 8.454, 10.187], [0.728, 7.141, 7.779], [2.251, 1.932, 9.282], [9.621, 7.134, 5.233], [8.644, 1.46, 8.118], [10.139, 5.967, 7.537], [3.02, 0.403, 5.47], [10.059, 5.061, 14.453], [1.594, 0.796, 14.244], [0.102, 1.386, 14.521], [2.674, 1.816, 14.856], [8.349, 9.193, 11.537], [8.951, 8.084, 12.577], [0.461, 9.756, 5.038], [6.449, 1.963, 10.067], [0.999, 1.764, 8.3], [1.74, 6.184, 11.726], [2.16, 6.698, 7.127], [0.918, 7.28, 9.38], [3.006, 7.226, 13.788], [4.944, 6.432, 6.664], [1.363, 0.512, 5.647], [7.578, 2.376, 8.983], [4.889, 2.141, 9.654], [7.773, 0.113, 7.892], [3.66, 1.12, 9.399], [8.379, 9.39, 5.721], [7.008, 1.728, 13.667], [7.14, 9.61, 6.778], [4.124, 10.233, 6.528], [3.674, 7.267, 7.299], [2.567, 4.652, 13.778], [10.28, 2.947, 6.128], [0.924, 7.377, 10.978], [6.797, 9.507, 11.213], [2.555, 10.004, 11.899], [6.144, 3.026, 12.934], [8.54, 2.572, 15.336], [0.056, 8.493, 7.184], [9.87, 8.713, 5.731], [1.997, 6.073, 13.31], [1.604, 0.606, 12.632], [1.651, 8.784, 11.375], [6.972, 4.261, 13.425], [5.197, 4.975, 15.363], [4.659, 2.658, 13.389], [9.252, 5.818, 6.18], [8.962, 2.128, 6.666], [4.828, 6.626, 11.37], [10.146, 2.474, 15.624], [9.746, 4.379, 5.537], [3.961, 7.389, 8.894], [6.796, 8.162, 7.442], [7.65, 5.815, 6.586], [4.055, 0.388, 8.021], [0.745, 3.134, 7.443], [3.433, 0.122, 10.664], [5.215, 6.582, 21.432], [0.017, 4.876, 17.625], [3.637, 3.668, 15.018], [0.048, 3.27, 18.9], [5.214, 2.698, 22.906], [6.895, 8.152, 18.861], [3.464, 3.994, 22.536], [1.817, 0.373, 17.604], [1.715, 2.699, 22.908], [6.966, 9.246, 22.533], [10.465, 0.216, 21.147], [6.964, 2.745, 20.951], [7.038, 1.675, 17.118], [5.217, 7.951, 22.903], [5.214, 10.391, 22.958], [3.501, 1.605, 17.422], [3.463, 2.744, 20.951], [3.5, 8.167, 18.849], [3.465, 9.245, 22.533], [8.815, 5.593, 15.369], [6.962, 3.995, 22.535], [8.64, 0.208, 17.68], [3.531, 9.636, 17.125], [5.178, 4.109, 18.89], [3.465, 0.217, 21.144], [10.483, 9.829, 17.197], [8.713, 6.581, 21.433], [10.468, 7.995, 20.947], [8.765, 9.348, 19.135], [6.88, 6.872, 17.276], [10.465, 9.242, 22.534], [1.616, 1.602, 19.211], [3.466, 5.467, 21.146], [0.01, 1.954, 17.137], [5.356, 1.585, 19.241], [1.714, 6.581, 21.431], [8.176, 10.495, 15.459], [8.68, 1.575, 19.194], [3.304, 4.302, 16.987], [8.715, 7.95, 22.904], [8.714, 10.392, 22.962], [7.02, 3.018, 18.807], [5.328, 8.055, 14.826], [3.936, 7.05, 17.161], [10.466, 2.742, 20.953], [5.227, 0.35, 17.617], [8.666, 5.636, 17.562], [3.441, 3.058, 18.834], [1.703, 7.425, 16.3], [5.216, 1.332, 21.433], [3.466, 7.994, 20.949], [1.714, 5.14, 22.958], [5.214, 5.141, 22.96], [5.304, 5.495, 17.363], [1.714, 1.331, 21.435], [8.716, 2.7, 22.908], [6.923, 9.649, 17.48], [5.208, 6.818, 19.311], [8.711, 5.141, 22.962], [6.963, 5.467, 21.146], [1.765, 9.429, 18.966], [6.968, 7.996, 20.948], [1.714, 7.949, 22.902], [6.967, 0.219, 21.145], [1.716, 10.39, 22.961], [10.468, 8.234, 18.844], [10.464, 3.995, 22.537], [5.121, 9.374, 19.09], [1.698, 6.93, 19.2], [8.711, 6.833, 19.303], [8.717, 1.332, 21.436], [10.462, 5.467, 21.148], [6.966, 5.848, 14.483], [7.005, 9.034, 14.479], [4.934, 0.561, 13.58], [5.645, 0.662, 15.441], [1.834, 4.155, 19.169], [4.738, 7.913, 12.83], [3.472, 8.252, 15.512], [7.07, 4.366, 17.27], [8.696, 4.129, 19.14], [8.58, 3.024, 13.271], [1.708, 9.912, 15.184], [0.147, 8.368, 15.54], [9.825, 8.776, 13.77], [0.351, 3.884, 15.33], [6.698, 0.448, 10.512], [6.092, 9.595, 12.689], [9.677, 7.486, 17.077], [1.83, 5.642, 17.635]]}, "structure_after_r2SCAN": {"cell_angstrom": [10.5, 10.5, 28.0], "elements": "O O O O O O Si O O O O O Si Si O O Si O O Si O O Si Si O O O Si O Si Si O O O O O Si O O O Si O O Si Si Si O Si Si Si Si Si O O Si Si O O O O O Si O O Si O O O O O O O Hf O Hf Hf O Hf Hf Hf O Hf O O O O O O O Hf Hf O Hf Hf O O O O Hf O O O Hf O O O O Hf O O O O O Hf O O O Hf Hf Hf O Hf O O O Hf Hf O O O O O O O O O O Hf Hf O O O Hf O Mg Mg Mg O O Mg Zr O O Mg O Zr O O O O O Mg", "tags": "110111010000111101000011111101010110011010100010111110011111100110000001211121212222122121212111212211212112111221112111122221221122122221211122111111111111111111", "positions_angstrom": [[7.95, 7.505, 13.51], [3.647, 9.574, 13.034], [5.738, 10.232, 6.15], [9.847, 4.284, 12.869], [0.618, 6.214, 14.082], [6.691, 2.858, 11.357], [6.43, 6.566, 7.378], [9.938, 7.23, 11.519], [1.25, 0.537, 7.263], [0.655, 1.933, 5.143], [3.642, 8.702, 6.588], [6.142, 5.999, 8.9], [7.339, 1.213, 15.218], [5.261, 7.031, 9.881], [10.039, 1.382, 8.969], [6.154, 8.411, 10.177], [0.728, 7.141, 7.779], [2.249, 1.902, 9.29], [9.621, 7.134, 5.233], [8.644, 1.46, 8.118], [10.139, 5.967, 7.537], [3.02, 0.403, 5.47], [10.103, 4.914, 14.286], [1.628, 0.66, 14.116], [0.143, 1.26, 14.349], [2.722, 1.676, 14.714], [8.402, 9.23, 11.506], [9.086, 8.16, 12.539], [0.461, 9.756, 5.038], [6.455, 1.946, 10.042], [0.999, 1.764, 8.3], [1.718, 6.059, 11.595], [2.16, 6.698, 7.127], [0.925, 7.281, 9.348], [2.999, 7.144, 13.623], [4.944, 6.432, 6.664], [1.363, 0.512, 5.647], [7.568, 2.377, 8.955], [4.89, 2.141, 9.666], [7.773, 0.113, 7.892], [3.67, 1.113, 9.396], [8.379, 9.39, 5.721], [7.026, 1.7, 13.581], [7.14, 9.61, 6.778], [4.124, 10.233, 6.528], [3.674, 7.267, 7.299], [2.601, 4.559, 13.633], [10.28, 2.947, 6.128], [0.937, 7.317, 10.93], [6.838, 9.482, 11.178], [2.619, 9.909, 11.824], [6.171, 3.028, 12.885], [8.607, 2.463, 15.195], [0.056, 8.493, 7.184], [9.87, 8.713, 5.731], [2.011, 5.967, 13.168], [1.652, 0.511, 12.504], [1.753, 8.669, 11.316], [6.999, 4.274, 13.352], [5.196, 4.784, 15.237], [4.692, 2.588, 13.289], [9.252, 5.818, 6.18], [8.962, 2.128, 6.666], [4.845, 6.541, 11.322], [10.21, 2.343, 15.451], [9.746, 4.379, 5.537], [3.961, 7.389, 8.894], [6.796, 8.162, 7.442], [7.65, 5.815, 6.586], [4.055, 0.388, 8.021], [0.745, 3.134, 7.443], [3.505, 0.061, 10.62], [5.3, 6.328, 21.228], [0.09, 4.661, 17.45], [3.622, 3.538, 14.881], [0.119, 3.048, 18.718], [5.299, 2.444, 22.702], [6.997, 7.919, 18.648], [3.55, 3.74, 22.332], [1.917, 0.142, 17.375], [1.8, 2.444, 22.704], [7.051, 8.991, 22.329], [10.55, -0.039, 20.943], [7.05, 2.49, 20.747], [7.085, 1.488, 16.932], [5.302, 7.696, 22.699], [5.3, 10.136, 22.754], [3.61, 1.378, 17.23], [3.548, 2.489, 20.747], [3.58, 7.945, 18.661], [3.55, 8.99, 22.329], [8.859, 5.398, 15.21], [7.048, 3.74, 22.331], [8.729, -0.007, 17.489], [3.64, 9.418, 16.944], [5.235, 3.857, 18.728], [3.55, -0.038, 20.94], [10.554, 9.626, 17.053], [8.798, 6.326, 21.229], [10.553, 7.74, 20.743], [8.833, 9.121, 18.94], [6.947, 6.652, 17.05], [10.55, 8.988, 22.33], [1.702, 1.376, 18.997], [3.551, 5.212, 20.942], [0.085, 1.78, 16.944], [5.461, 1.331, 19.059], [1.799, 6.326, 21.227], [8.315, 10.39, 15.296], [8.756, 1.346, 18.999], [3.323, 4.088, 16.862], [8.8, 7.695, 22.7], [8.799, 10.137, 22.758], [7.088, 2.799, 18.631], [5.41, 7.737, 14.657], [4.004, 6.823, 16.989], [10.551, 2.488, 20.749], [5.324, 0.119, 17.438], [8.741, 5.408, 17.369], [3.486, 2.826, 18.648], [1.782, 7.291, 16.145], [5.301, 1.077, 21.229], [3.551, 7.739, 20.745], [1.8, 4.886, 22.754], [5.299, 4.886, 22.756], [5.37, 5.261, 17.223], [1.8, 1.076, 21.231], [8.801, 2.445, 22.704], [7.021, 9.407, 17.242], [5.304, 6.572, 19.111], [8.796, 4.886, 22.758], [7.048, 5.212, 20.942], [1.866, 9.206, 18.754], [7.053, 7.74, 20.744], [1.799, 7.694, 22.698], [7.052, -0.036, 20.941], [1.801, 10.135, 22.757], [10.552, 8.022, 18.643], [10.549, 3.74, 22.333], [5.227, 9.131, 18.888], [1.78, 6.706, 19.011], [8.782, 6.603, 19.101], [8.802, 1.077, 21.232], [10.548, 5.212, 20.944], [6.974, 5.898, 14.419], [6.945, 8.996, 14.51], [4.971, 0.499, 13.452], [5.791, 0.365, 15.249], [1.895, 3.933, 19.033], [4.764, 7.851, 12.711], [3.559, 8.035, 15.372], [7.123, 4.152, 17.108], [8.768, 3.9, 18.955], [8.595, 2.962, 13.058], [1.757, 9.817, 15.108], [0.213, 8.202, 15.36], [10.161, 8.834, 13.553], [0.432, 3.748, 15.142], [6.688, 0.426, 10.486], [6.122, 9.512, 12.64], [9.74, 7.282, 16.888], [1.887, 5.42, 17.478]]}, "run_times": ["melt and quench of 2 cells with the learned potential PET-MAD, 64 runs (162 atoms): 2,016 to 4,498 s each on 4 vCPUs (AMD EPYC, Intel Xeon).", "r²SCAN relaxation, 128 runs (162 atoms): 100 to 1,011 s each on 16 vCPUs (AMD EPYC, Intel Xeon).", "HSE06 single point, 4 runs (162 atoms): 415 to 846 s each on 16 vCPUs (AMD EPYC, Intel Xeon)."]}